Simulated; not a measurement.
{"fragment": "CH3CCHCCH2", "formula": "C5H6", "face": "IrAl(110)", "about": "Part of a network of reactions for the thermal atomic layer deposition of IrAl on itself. The slab was cut from the crystal at rev-vdW-DF2's lattice (a = 3.006 Å), and is 6.5 Å thick, with its lowest 50% of atoms held and Al and Ir outermost. In rev-vdW-DF2 it had the lowest surface energy, by only 1 to 3%, of 8 endings of 5 low-index faces that aren't polar, each in its smallest cell, at chemical potentials midway between those of the film's equilibria with its two neighbouring solids. In rev-vdW-DF2's tests of this slab with Cl, CO and an adatom, a finer k-mesh than the energies' moved an energy of adsorption by up to 0.04 eV (2.2%), a wider cell (where the site was the same) by 0.02 eV (1.0%), and more held layers by 0.08 eV (4.1%), where the percentages are of those energies' mean size.", "method": "Plane-wave PAW DFT. rev-vdW-DF2 made the structures and vibrations, from starts that learned potentials proposed, and r²SCAN+rVV10, optB88-vdW and RPBE are single points on those structures. optB88-vdW is close kin to rev-vdW-DF2, so their agreement shows little, and RPBE has no dispersion, so it binds large fragments too weakly. A star marks what is adsorbed. Each fragment is alone in its cell on a clean face, where a film that grows is crowded and rough. Energies are electronic, with no zero-point energy unless they say so. The slab is Al32Ir32, with its lowest 32 atoms held, in a cell of 1.02 nm² by 22.5 Å, with a dipole correction. Its k-mesh is 2×2 shifted for structures and 3×3 for energies, which are extrapolated from a Gaussian smearing of 0.2 eV. Each energy had a search for lower electronic states. rev-vdW-DF2's also tested for a magnet, and the other methods have spin only where it found one. Free molecules and solids were relaxed in rev-vdW-DF2 too, in cells and meshes of their own, and each method has one cutoff for them and the slab. Atoms count as bonded within 1.22 times the sum of their covalent radii plus 0.1 Å, and hollows of different stacking aren't told apart. Wavenumbers are with the slab held still, so by the reduced mass the stretch of a bond to one of its atoms is too low, by up to about half where that atom is much the lighter.", "search": "The learned potential PET-MAD relaxed 112 starts, which were made by docking it at random sites. It then tried 96 changes to the lowest. Another learned potential relaxed 144 more starts. DFT relaxed 5 of the proposed structures.", "known_errors": ["Against 9 binding energies of H, O and small molecules on Ru, Rh and Ir, derived from measurements, the mean absolute error was 0.33 eV (29% of the mean size) in rev-vdW-DF2, 0.49 (43%) in r²SCAN+rVV10, 0.33 (29%) in optB88-vdW and 0.29 (25%) in RPBE. In rev-vdW-DF2, all of them were too strong. RPBE's error is mostly that of NH₃ and two alkanes, which it binds too weakly or not at all. In rev-vdW-DF2, 7 differences between them of over 0.2 eV (0.61 on average) were 25% off, and 100% had the right sign. So rev-vdW-DF2 missed our pass mark (0.2 eV and 25%, with differences under 50% off and 85% right in sign). Trends between faces are barely tested. No measured case had a halogen, a precursor or a large ligand, or was on Mo or a compound.", "A random 75 early fragments were searched again, about three times as hard and from another seed. In rev-vdW-DF2 that found a state over 0.1 eV lower (3% of a mean formation energy) in 6 of them, by at most 0.8 eV. The larger ones among them had had about 50 to 65 starts on PET-MAD, where later ones have 112."], "first_starts_that_became_something_else_on_PET-MAD": {"CH3CCCCH2* + H*": 4, "CH2CCHCCH2* + H*": 3, "cyclo[C(CH3)CH2CCH]*": 1, "cyclo[C(CH2)C(CH3)CH]*": 1}, "formation_energy_eV": {"reaction": "5 CH4(g) → CH3CCHCCH2* + 7 H2(g)", "rev-vdW-DF2": 4.75, "r²SCAN+rVV10": 5.21, "optB88-vdW": 4.85, "RPBE": 6.37, "range": "1.62 eV, 31% of their mean size (0.46 eV without RPBE)", "signs": "agree"}, "in_rev-vdW-DF2": {"bonded": "C to 1 Ir; C to 1 Al and 1 Ir (×2); C to 1 Al", "bonds_to_the_slab_Å": {"C1–Ir(s)": [2.21], "C4–Ir(s)": [2.06], "C4–Al(s)": [2.26], "C5–Al(s)": [2.43], "C7–Ir(s)": [2.08], "C7–Al(s)": [2.55]}, "own_bonds_Å": {"C1–C4": 1.47, "C4–C5": 1.46, "C5–C7": 1.4, "C7–C8": 1.51}, "bader_charge_e": -0.79, "bader_charges_e": {"C1": -0.11, "C4": -0.4, "C5": -0.16, "C7": -0.24, "C8": 0.03}, "work_function_eV": {"clean": 5.22, "with_it": 4.53}, "d_band_centre_of_the_bonded_atoms_when_clean_eV": -1.69, "largest_move_of_a_slab_atom_Å": 0.24, "wavenumbers_cm-1": "62 126 150 187 243 267 343 403 430 454 548 588 751 796 936 973 978 989 1039 1097 1154 1260 1332 1366 1408 1429 1436 2915 2960 2972 2984 3000 3022", "poses_and_their_eV_above_it_on_the_structures_mesh": [["C to 1 Al (×2); C to 1 Al and 1 Ir (×2)", -0.06], ["C to 1 Ir; C to 1 Al and 1 Ir (×2); C to 1 Al", 0.0], ["C to 1 Ir (×3)", 0.06], ["C to 1 Al and 1 Ir (×2); C to 1 Al; C to 1 Ir", 0.15]], "structure_Å": "C1 0.00 0.00 1.96; H2 -0.98 0.37 2.28; H3 0.78 0.28 2.68; C4 0.04 -1.39 1.47; C5 0.99 -2.27 2.14; H6 1.20 -1.95 3.17; C7 1.68 -3.42 1.75; C8 2.36 -4.15 2.89; H9 2.12 -5.22 2.85; H10 3.46 -4.07 2.80; H11 2.06 -3.75 3.87; Ir(s) 0.47 0.63 -0.11; Al(s) 1.56 -1.74 -0.16; Ir(s) -1.18 -1.72 -0.16; Ir(s) 2.23 -4.18 -0.11"}, "run_times": ["a search for a fragment's poses with the learned potential PET-MAD (75 atoms): 463 s on 16 vCPUs (Intel Xeon).", "relaxations with a learned potential, and not DFT (75 atoms): 16 s on one shared H100.", "rev-vdW-DF2 relaxation of a slab, 6 runs (64 to 75 atoms): 18 to 855 s each on 16 vCPUs (AMD EPYC, Intel Xeon).", "rev-vdW-DF2 single point on a slab, with a search for lower electronic states, 4 runs (64 to 75 atoms): 18 to 226 s each on 16 vCPUs (AMD EPYC, Intel Xeon).", "r²SCAN+rVV10 single point on a slab, with a search for lower electronic states, 2 runs (64 to 75 atoms): 67 to 99 s each on 16 vCPUs (AMD EPYC).", "optB88-vdW single point on a slab, with a search for lower electronic states, 2 runs (64 to 75 atoms): 24 to 26 s each on 16 vCPUs (AMD EPYC).", "RPBE single point on a slab, with a search for lower electronic states, 2 runs (64 to 75 atoms): 18 to 99 s each on 16 vCPUs (AMD EPYC, Intel Xeon).", "rev-vdW-DF2 force constants of an adsorbate by finite differences in the DFT code, 2 runs (75 atoms): 257 to 674 s each on 16 vCPUs (AMD EPYC, Intel Xeon)."]}